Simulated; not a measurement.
{"formula": "SrZnFe(PO4)2", "space_group": "P-1", "property": "infrared spectrum", "method": {"name": "r²SCAN+U (U = 2.5 eV on Fe), from the harmonic vibrations at Γ and the Born charges, with those charges from Berry phases, and with the electronic permittivity in HSE06", "program": "dft", "known_error": "In our tests of r²SCAN on 200 measured infrared and Raman lines of 41 crystals, half of the frequencies were within 1.6% and nine in ten within 7%, soft ones worst, but no intensity was compared with a measurement; none of those tests was on a magnet."}, "notes": ["In our tests HSE06's electronic permittivity was 5% below the measured one in MnO, and 7 to 25% below PBEsol+U's in four oxides.", "By symmetry, the optical modes are 39Ag, seen in Raman spectra alone; and 36Au, seen in infrared spectra alone.", "Only a few kinds of bond are examined in naming a mode's motion, so it may also stretch others.", "The lines are at their harmonic, transverse frequencies. Stability away from Γ wasn't calculated. Intensities are areas, averaged over directions and for a mole of the formula as it's written. A relative one has the largest as 100, and is null where symmetry forbids the line. Only the main shares of the kinetic energy are given.", "The remaining notes are on the crystal's structure and ground state.", "In our tests on oxides, the gap in r²SCAN with a U missed measured ones by 0.5 eV on average, and was about as often too wide as too narrow.", "r²SCAN+U can choose the wrong magnetic order, or give one to a crystal that really has none."], "caution": "Some of these results are doubtful; see the notes after them.", "values": {"infrared_active_lines": 36, "strongest_line_cm-1": 1090, "its_intensity_km_per_mol": 1034, "total_intensity_km_per_mol": 8076, "highest_polar_longitudinal_frequency_cm-1": 1183, "lines": [{"frequency_cm-1": 75, "symmetry": "Ag", "relative_intensity": null, "raman_active": true, "kinetic_energy": "Sr 61%, O 21%"}, {"frequency_cm-1": 92, "symmetry": "Au", "relative_intensity": 2, "raman_active": false, "kinetic_energy": "Sr 43%, O 23%, Zn 20%"}, {"frequency_cm-1": 99, "symmetry": "Ag", "relative_intensity": null, "raman_active": true, "kinetic_energy": "Sr 61%, Zn 22%"}, {"frequency_cm-1": 101, "symmetry": "Au", "relative_intensity": 4, "raman_active": false, "kinetic_energy": "Zn 46%, Sr 29%, O 16%"}, {"frequency_cm-1": 104, "symmetry": "Ag", "relative_intensity": null, "raman_active": true, "kinetic_energy": "Zn 52%, O 19%"}, {"frequency_cm-1": 112, "symmetry": "Ag", "relative_intensity": null, "raman_active": true, "kinetic_energy": "O 53%, P 19%, Zn 17%", "motion": "shifts PO₄ groups"}, {"frequency_cm-1": 120, "symmetry": "Au", "relative_intensity": 3, "raman_active": false, "kinetic_energy": "Sr 51%, O 29%, Fe 16%"}, {"frequency_cm-1": 123, "symmetry": "Ag", "relative_intensity": null, "raman_active": true, "kinetic_energy": "O 32%, Zn 26%, Fe 25%"}, {"frequency_cm-1": 131, "symmetry": "Au", "relative_intensity": 8, "raman_active": false, "kinetic_energy": "Zn 39%, O 34%, Fe 17%"}, {"frequency_cm-1": 132, "symmetry": "Ag", "relative_intensity": null, "raman_active": true, "kinetic_energy": "Zn 37%, Sr 30%, O 19%"}, {"frequency_cm-1": 135, "symmetry": "Ag", "relative_intensity": null, "raman_active": true, "kinetic_energy": "O 43%, Zn 21%, Fe 18%"}, {"frequency_cm-1": 141, "symmetry": "Au", "relative_intensity": 7, "raman_active": false, "kinetic_energy": "O 34%, Zn 21%, Fe 20%"}, {"frequency_cm-1": 143, "symmetry": "Ag", "relative_intensity": null, "raman_active": true, "kinetic_energy": "O 54%"}, {"frequency_cm-1": 155, "symmetry": "Au", "relative_intensity": 1, "raman_active": false, "kinetic_energy": "O 44%, Fe 29%"}, {"frequency_cm-1": 159, "symmetry": "Au", "relative_intensity": 17, "raman_active": false, "kinetic_energy": "Sr 53%, O 22%, Zn 17%"}, {"frequency_cm-1": 163, "symmetry": "Ag", "relative_intensity": null, "raman_active": true, "kinetic_energy": "Fe 39%, O 29%, Sr 27%"}, {"frequency_cm-1": 166, "symmetry": "Ag", "relative_intensity": null, "raman_active": true, "kinetic_energy": "Sr 60%, O 23%"}, {"frequency_cm-1": 177, "symmetry": "Ag", "relative_intensity": null, "raman_active": true, "kinetic_energy": "O 50%, Fe 31%"}, {"frequency_cm-1": 187, "symmetry": "Au", "relative_intensity": 11, "raman_active": false, "kinetic_energy": "O 69%, Fe 16%"}, {"frequency_cm-1": 197, "symmetry": "Ag", "relative_intensity": null, "raman_active": true, "kinetic_energy": "O 65%, Fe 25%", "motion": "turns PO₄ groups"}, {"frequency_cm-1": 197, "symmetry": "Au", "relative_intensity": 32, "raman_active": false, "kinetic_energy": "O 43%, Fe 22%, P 16%"}, {"frequency_cm-1": 202, "symmetry": "Au", "relative_intensity": 10, "raman_active": false, "kinetic_energy": "O 78%", "motion": "turns PO₄ groups"}, {"frequency_cm-1": 210, "symmetry": "Ag", "relative_intensity": null, "raman_active": true, "kinetic_energy": "O 69%, P 20%", "motion": "shifts PO₄ groups"}, {"frequency_cm-1": 225, "symmetry": "Au", "relative_intensity": 0, "raman_active": false, "kinetic_energy": "O 76%"}, {"frequency_cm-1": 227, "symmetry": "Ag", "relative_intensity": null, "raman_active": true, "kinetic_energy": "O 63%, Fe 18%"}, {"frequency_cm-1": 236, "symmetry": "Au", "relative_intensity": 7, "raman_active": false, "kinetic_energy": "O 60%, P 18%, Fe 18%"}, {"frequency_cm-1": 252, "symmetry": "Au", "relative_intensity": 9, "raman_active": false, "kinetic_energy": "O 71%"}, {"frequency_cm-1": 253, "symmetry": "Ag", "relative_intensity": null, "raman_active": true, "kinetic_energy": "O 69%, Fe 18%"}, {"frequency_cm-1": 259, "symmetry": "Ag", "relative_intensity": null, "raman_active": true, "kinetic_energy": "O 47%, Fe 37%"}, {"frequency_cm-1": 272, "symmetry": "Au", "relative_intensity": 12, "raman_active": false, "kinetic_energy": "O 70%, Fe 16%"}, {"frequency_cm-1": 272, "symmetry": "Ag", "relative_intensity": null, "raman_active": true, "kinetic_energy": "O 69%, P 27%", "motion": "shifts PO₄ groups"}, {"frequency_cm-1": 284, "symmetry": "Au", "relative_intensity": 4, "raman_active": false, "kinetic_energy": "O 71%, Zn 20%"}, {"frequency_cm-1": 284, "symmetry": "Ag", "relative_intensity": null, "raman_active": true, "kinetic_energy": "O 63%, Zn 17%"}, {"frequency_cm-1": 295, "symmetry": "Au", "relative_intensity": 18, "raman_active": false, "kinetic_energy": "O 51%, Zn 28%"}, {"frequency_cm-1": 298, "symmetry": "Ag", "relative_intensity": null, "raman_active": true, "kinetic_energy": "O 66%, Zn 17%"}, {"frequency_cm-1": 299, "symmetry": "Au", "relative_intensity": 7, "raman_active": false, "kinetic_energy": "O 73%, Fe 20%"}, {"frequency_cm-1": 310, "symmetry": "Ag", "relative_intensity": null, "raman_active": true, "kinetic_energy": "O 80%", "motion": "turns PO₄ groups"}, {"frequency_cm-1": 320, "symmetry": "Ag", "relative_intensity": null, "raman_active": true, "kinetic_energy": "O 74%, Fe 16%", "motion": "stretches Fe–O"}, {"frequency_cm-1": 331, "symmetry": "Au", "relative_intensity": 8, "raman_active": false, "kinetic_energy": "O 69%, Fe 25%", "motion": "stretches Fe–O"}, {"frequency_cm-1": 418, "symmetry": "Au", "relative_intensity": 0, "raman_active": false, "kinetic_energy": "O 97%", "motion": "bends PO₄ groups"}, {"frequency_cm-1": 424, "symmetry": "Ag", "relative_intensity": null, "raman_active": true, "kinetic_energy": "O 98%", "motion": "bends PO₄ groups"}, {"frequency_cm-1": 440, "symmetry": "Ag", "relative_intensity": null, "raman_active": true, "kinetic_energy": "O 93%", "motion": "bends PO₄ groups"}, {"frequency_cm-1": 445, "symmetry": "Au", "relative_intensity": 2, "raman_active": false, "kinetic_energy": "O 97%", "motion": "bends PO₄ groups"}, {"frequency_cm-1": 452, "symmetry": "Ag", "relative_intensity": null, "raman_active": true, "kinetic_energy": "O 95%", "motion": "bends PO₄ groups"}, {"frequency_cm-1": 480, "symmetry": "Ag", "relative_intensity": null, "raman_active": true, "kinetic_energy": "O 85%", "motion": "bends PO₄ groups"}, {"frequency_cm-1": 482, "symmetry": "Au", "relative_intensity": 5, "raman_active": false, "kinetic_energy": "O 88%", "motion": "bends PO₄ groups"}, {"frequency_cm-1": 495, "symmetry": "Au", "relative_intensity": 2, "raman_active": false, "kinetic_energy": "O 88%", "motion": "bends PO₄ groups"}, {"frequency_cm-1": 540, "symmetry": "Au", "relative_intensity": 8, "raman_active": false, "kinetic_energy": "O 77%, P 23%", "motion": "bends PO₄ groups"}, {"frequency_cm-1": 549, "symmetry": "Au", "relative_intensity": 24, "raman_active": false, "kinetic_energy": "O 74%, P 25%", "motion": "bends PO₄ groups"}, {"frequency_cm-1": 552, "symmetry": "Ag", "relative_intensity": null, "raman_active": true, "kinetic_energy": "O 75%, P 23%", "motion": "bends PO₄ groups"}, {"frequency_cm-1": 559, "symmetry": "Au", "relative_intensity": 9, "raman_active": false, "kinetic_energy": "O 77%, P 22%", "motion": "bends PO₄ groups"}, {"frequency_cm-1": 561, "symmetry": "Ag", "relative_intensity": null, "raman_active": true, "kinetic_energy": "O 76%, P 24%", "motion": "bends PO₄ groups"}, {"frequency_cm-1": 570, "symmetry": "Ag", "relative_intensity": null, "raman_active": true, "kinetic_energy": "O 81%, P 18%", "motion": "bends PO₄ groups"}, {"frequency_cm-1": 584, "symmetry": "Au", "relative_intensity": 28, "raman_active": false, "kinetic_energy": "O 80%, P 19%", "motion": "bends PO₄ groups"}, {"frequency_cm-1": 596, "symmetry": "Ag", "relative_intensity": null, "raman_active": true, "kinetic_energy": "O 87%", "motion": "bends PO₄ groups"}, {"frequency_cm-1": 598, "symmetry": "Ag", "relative_intensity": null, "raman_active": true, "kinetic_energy": "O 71%, P 27%", "motion": "bends PO₄ groups"}, {"frequency_cm-1": 599, "symmetry": "Au", "relative_intensity": 26, "raman_active": false, "kinetic_energy": "O 73%, P 25%", "motion": "bends PO₄ groups"}, {"frequency_cm-1": 619, "symmetry": "Au", "relative_intensity": 7, "raman_active": false, "kinetic_energy": "O 77%, P 21%", "motion": "bends PO₄ groups"}, {"frequency_cm-1": 620, "symmetry": "Ag", "relative_intensity": null, "raman_active": true, "kinetic_energy": "O 74%, P 22%", "motion": "bends PO₄ groups"}, {"frequency_cm-1": 903, "symmetry": "Ag", "relative_intensity": null, "raman_active": true, "kinetic_energy": "O 80%, P 20%", "motion": "stretches P–O"}, {"frequency_cm-1": 911, "symmetry": "Au", "relative_intensity": 68, "raman_active": false, "kinetic_energy": "O 77%, P 23%", "motion": "stretches P–O"}, {"frequency_cm-1": 915, "symmetry": "Au", "relative_intensity": 41, "raman_active": false, "kinetic_energy": "O 87%", "motion": "stretches P–O"}, {"frequency_cm-1": 923, "symmetry": "Ag", "relative_intensity": null, "raman_active": true, "kinetic_energy": "O 69%, P 31%", "motion": "stretches P–O antisymmetrically"}, {"frequency_cm-1": 941, "symmetry": "Ag", "relative_intensity": null, "raman_active": true, "kinetic_energy": "O 83%, P 17%", "motion": "stretches P–O"}, {"frequency_cm-1": 948, "symmetry": "Au", "relative_intensity": 35, "raman_active": false, "kinetic_energy": "O 63%, P 37%", "motion": "stretches P–O antisymmetrically"}, {"frequency_cm-1": 970, "symmetry": "Au", "relative_intensity": 40, "raman_active": false, "kinetic_energy": "O 67%, P 32%", "motion": "stretches P–O antisymmetrically"}, {"frequency_cm-1": 981, "symmetry": "Ag", "relative_intensity": null, "raman_active": true, "kinetic_energy": "O 71%, P 29%", "motion": "stretches P–O antisymmetrically"}, {"frequency_cm-1": 986, "symmetry": "Au", "relative_intensity": 83, "raman_active": false, "kinetic_energy": "O 76%, P 24%", "motion": "stretches P–O"}, {"frequency_cm-1": 997, "symmetry": "Ag", "relative_intensity": null, "raman_active": true, "kinetic_energy": "O 70%, P 30%", "motion": "stretches P–O antisymmetrically"}, {"frequency_cm-1": 1046, "symmetry": "Ag", "relative_intensity": null, "raman_active": true, "kinetic_energy": "O 62%, P 38%", "motion": "stretches P–O antisymmetrically"}, {"frequency_cm-1": 1054, "symmetry": "Au", "relative_intensity": 78, "raman_active": false, "kinetic_energy": "O 60%, P 40%", "motion": "stretches P–O antisymmetrically"}, {"frequency_cm-1": 1090, "symmetry": "Au", "relative_intensity": 100, "raman_active": false, "kinetic_energy": "O 57%, P 43%", "motion": "stretches P–O antisymmetrically"}, {"frequency_cm-1": 1104, "symmetry": "Ag", "relative_intensity": null, "raman_active": true, "kinetic_energy": "O 57%, P 43%", "motion": "stretches P–O antisymmetrically"}, {"frequency_cm-1": 1110, "symmetry": "Au", "relative_intensity": 66, "raman_active": false, "kinetic_energy": "O 59%, P 41%", "motion": "stretches P–O antisymmetrically"}, {"frequency_cm-1": 1159, "symmetry": "Ag", "relative_intensity": null, "raman_active": true, "kinetic_energy": "O 57%, P 43%", "motion": "stretches P–O antisymmetrically"}]}, "structure": {"cell": {"a": 5.466, "b": 6.814, "c": 9.399, "alpha": 107.44, "beta": 105.84, "gamma": 98.02}, "sites": [["Sr", "2i", 0.1946, 0.2478, 0.4498], ["Zn", "2i", 0.3543, 0.2454, 0.86], ["Fe", "2i", 0.0721, 0.786, 0.9448], ["P", "2i", 0.1655, 0.6913, 0.2721], ["P", "2i", 0.4581, 0.7775, 0.7989], ["O", "2i", 0.0217, 0.3041, 0.8869], ["O", "2i", 0.1027, 0.8475, 0.4034], ["O", "2i", 0.1017, 0.4645, 0.2698], ["O", "2i", 0.262, 0.9244, 0.8094], ["O", "2i", 0.2574, 0.0857, 0.1389], ["O", "2i", 0.389, 0.6315, 0.6298], ["O", "2i", 0.4262, 0.6586, 0.9144], ["O", "2i", 0.4555, 0.7581, 0.286]], "relaxed_in": "r²SCAN+U (U = 2.5 eV on Fe)", "starting_structure": "a calculated one from the Materials Project"}, "ground_state": {"method": "r²SCAN+U", "program": "dft", "energy_above_hull_meV_per_atom": 9, "magnetic_order": "antiferromagnetic"}, "notes_on_the_results": {"notes": ["The second strongest line, at 986 cm⁻¹, is 83% as strong as the strongest, so a small error could make them change places.", "The Born charges, as means over directions and each element's atoms, are 2.64 for Sr, 2.23 for Zn, 2.30 for Fe, 3.47 for P and −1.76 for O. A line's dipole needn't follow from the mean Born charges, since their principal values run from −2.69 to −1.11 for O."]}, "run_times": {"this_property": ["r²SCAN+U finite-difference Γ-point phonons with their ground state (52 atoms, 3×3×3 k-mesh, spin-polarised): 31 min on 16 vCPUs (AMD EPYC).", "r²SCAN+U single point with Berry-phase polarisation, 79 runs (52 atoms, 3×3×3 k-mesh, spin-polarised): 13 s to 2.9 min each on 16 vCPUs, summing to 87 min.", "HSE06 single point (52 atoms, 8 k-points, spin-polarised): 22 min on 16 vCPUs (Intel Xeon).", "HSE06 DFPT permittivity and Born charges with their ground state (52 atoms, 8 k-points, further k-points of its own for the field's response, spin-polarised): 16 min on 32 vCPUs (Intel Xeon).", "Together these used 46 vCPU-hours."]}}